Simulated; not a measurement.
{"formula": "BaSm2CuO5", "space_group": "Pnma", "property": "the electronic and static permittivities, Born charges and optical vibrations at Γ", "method": {"name": "the dielectric response, starting from the crystal as relaxed in RPBE", "program": "our DFT code", "run_in": "RPBE", "as_run": ["Our DFT code calculated the response to a field and the vibrations at Γ by perturbation theory in RPBE, for the relaxed crystal, in its magnetic order and averaged over that order's domains."], "by_quantity": ["birefringence: RPBE, of the electrons alone, at long wavelengths; in size", "refractive index: RPBE, of the electrons alone, at long wavelengths"], "in_general": "Perturbation theory gives the electronic permittivity and, except in most magnets, the Born charges. Where it can't take the ground state's functional, another stands in. Harmonic vibrations give the ions' part. Against measurements, r²SCAN's electronic permittivity was typically 5% off (HSE06's 2%), at worst 31% high or 66% low, and the top frequency 3%. Across 120 crystals, r²SCAN's static permittivity was typically 4% off below 20, and 21% above. Our DFT code gives the electrons' response and force constants. A repeat uses VASP. Our own scripts take slopes where runs give only forces or Berry phases, impose symmetry and sum rules, find the modes, and apply Gonze and Lee's formulas.", "caveats": ["In our tests r²SCAN's ε∞ was 7% above measurement in GaAs, but 29% in Cu₂O, whose band edge has d states.", "Our PAW files hold the 4f electrons of Sm in the core, as those of a trivalent ion, so its 4f moments and levels are left out unless a method treats that shell by name."]}, "notes": ["Our DFT code calculated the response to a field and the vibrations at Γ by perturbation theory in RPBE, for the relaxed crystal, in its magnetic order and averaged over that order's domains."], "caution": "Some of these results are doubtful; see the notes after them.", "structure": {"cell": {"a": 12.558, "b": 5.847, "c": 7.517}, "sites": [["Ba", "4c", 0.0931, 0.25, 0.064], ["Sm", "4c", 0.2145, 0.25, 0.6075], ["Sm", "4c", 0.4266, 0.25, 0.8937], ["Cu", "4c", 0.3374, 0.25, 0.274], ["O", "4c", 0.4051, 0.25, 0.5797], ["O", "8d", 0.07, 0.509, 0.6596], ["O", "8d", 0.2283, 0.0069, 0.3472]], "relaxed_in": "RPBE", "starting_structure": "a measured one from the Crystallography Open Database"}, "values": {"electronic_permittivity": 6.3, "static_permittivity": 28.8, "refractive_index": 2.51, "birefringence": 0.456, "lowest_optical_vibration_at_Γ_in_cm⁻¹": 43, "highest_vibration_at_Γ_without_the_longitudinal_shift_in_cm⁻¹": 541, "highest_vibration_at_Γ_with_the_longitudinal_shift_in_cm⁻¹": 543}, "notes_on_the_results": {"notes": ["Electronic permittivity ε∞, with the ions held: 7.01 along a, 7.06 along b and 4.84 along c, with a mean of 6.30. Well below the gap and above the vibrations, the mean gives a refractive index of 2.510, and the birefringence is 0.456. In RPBE, whose gaps are usually too narrow, the least direct gap is only 0.89 eV, so the index and the figures that follow from it may be too large. In our tests r²SCAN's ε∞ was 7% above measurement in GaAs, but 29% in Cu₂O, whose band edge has d states.", "Born charges in e, as means over directions, with their range over an element's sites: Ba +2.83, Sm +3.77 to +4.27, Cu +1.54, O −2.68 to −2.43.", "Static permittivity, with the ions free and the cell held: 25.1 along a, 32.5 along b and 28.7 along c, with a mean of 28.8. Of the 22.5 that the ions add to the mean, 3.47 comes from the vibration at 63 cm⁻¹ (kinetic energy 76% Ba and 12% Sm), 2.49 from that at 70 cm⁻¹ (47% Ba, 41% O and 11% Sm) and 2.01 from that at 171 cm⁻¹ (63% O, 23% Sm and 13% Cu). The lowest vibration that adds 0.1 or more is at 53 cm⁻¹ (87% Ba and 12% Sm), and adds 0.24. The polar vibrations' mean frequency, weighted by what each adds and taken over inverse squares, is 93 cm⁻¹.", "Optical vibrations at Γ, without the longitudinal shift, run from 43 to 541 cm⁻¹, and number 105. The lowest one's kinetic energy is 85% Ba and 12% Sm, and the highest one's 100% O. With the field that a long polar wave brings, the highest frequency in any direction is 543 cm⁻¹."], "on_the_method": {"caveats": ["In RPBE, whose gaps are usually too narrow, the least direct gap is only 0.89 eV, so the index and the figures that follow from it may be too large."]}}, "run_times": {"this_calculation": ["Our DFT code, RPBE DFPT Γ-point phonons, permittivity and Born charges with their ground state (72 atoms, 36 k-points, 192-point k-mesh for the field's response in a reduced basis, spin-polarised): 12 h on 32 vCPUs (AMD EPYC)."]}}